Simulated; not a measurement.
{"formula": "YNi2Sn2", "space_group": "P4/nmm", "property": "orbital make-up of the electronic states", "method": {"name": "r²SCAN, with Löwdin's projections of the states", "program": "our DFT code", "known_error": "In our tests on 61 crystals, our DFT code and VASP agreed within 0.05 eV on a centre and 1 point on a share nine times in ten, but another choice of orbitals often changes a share by 10 to 60% of itself, and typically moves a centre by 0.1 eV, or by 0.3 for an early metal's d and 0.7 for a metal's p."}, "notes": ["Our DFT code projects the states on free atoms' orbitals, made orthogonal by Löwdin's method, and our own script averages over energy, so counts and shares are approximate.", "A shell's centre is the mean energy of the middle 80% of its filled states, over all its element's atoms, and its marks are the means around their 10% and 90% points. Its count includes its share of the bonds, so a formally empty shell has one too.", "Energies are from the Fermi level, and states are counted down to −12 eV, or −17 for Y 4d, Sn 5s and Sn 5p. A shell may have gaps between its marks, so its centre is a mean and needn't be a level. Weight in a distant band can pull a mark far out, and the centre too.", "Densities of states are of both spins, and are converged to about 5%, except beside narrow peaks and in dips. Those at the Fermi level are averaged over about 0.1 eV, so beside a steep edge they take in its tail.", "The rest of the states lies in shells that aren't named, such as most elements' outer s, or in no orbital, as between the atoms. Most metals' empty p shells aren't projected on, so their neighbours' counts and shares take in part of that weight.", "The d shell of Y is wide enough to take in part of the neighbours' states, so its weight in the filled states and at the Fermi level can be too high.", "These states are calculated without spin–orbit coupling, which would split Sn 5p."], "caution": "The crystal's structure or ground state is in some doubt; see the notes after the results.", "values": {"filled_shells": {"Y 4d": {"electrons_per_atom": 2.1, "centre_eV": -2.37, "lower_mark_eV": -7.0, "upper_mark_eV": -0.3}, "Ni 3d": {"electrons_per_atom": 9.0, "centre_eV": -1.86, "lower_mark_eV": -3.1, "upper_mark_eV": -0.9}, "Sn 5s": {"electrons_per_atom": 1.4, "centre_eV": -8.02, "lower_mark_eV": -10.2, "upper_mark_eV": -3.8}, "Sn 5p": {"electrons_per_atom": 3.0, "centre_eV": -3.28, "lower_mark_eV": -6.4, "upper_mark_eV": -0.8}}, "states_at_the_fermi_level_per_eV_per_atom": 0.5, "mean_states_per_eV_per_atom_in_ranges_from_the_fermi_level": {"−1.5 to 0 eV": 0.95, "−0.3 to 0 eV": 0.6, "0 to 0.3 eV": 0.46, "0 to 1.5 eV": 0.37}, "shares_at_the_fermi_level_percent": {"Ni 3d": 41, "Y 4d": 26, "Sn 5p": 24, "Sn 5s": 2, "the rest": 7}, "states_at_the_fermi_level_per_eV_per_atom_of_its_element": {"Y 4d": 0.65, "Ni 3d": 0.5, "Sn 5s": 0.028, "Sn 5p": 0.3}}, "structure": {"origin_choice": 2, "cell": {"a": 4.345, "c": 10.106}, "sites": [["Y", "2c", 0.25, 0.25, 0.2366], ["Ni", "2a", 0.75, 0.25, 0], ["Ni", "2c", 0.25, 0.25, 0.6297], ["Sn", "2b", 0.75, 0.25, 0.5], ["Sn", "2c", 0.25, 0.25, 0.8735]], "relaxed_in": "r²SCAN", "starting_structure": "a calculated one from the Open Quantum Materials Database"}, "ground_state": {"method": "r²SCAN", "program": "our DFT code", "energy_above_hull_meV_per_atom": 14, "magnetic_order": "none"}, "notes_on_the_results": {"notes": ["Within 1.5 eV of the Fermi level the density of states, per eV and atom and averaged over about 0.1 eV, is highest (2.47) at the lower end of that range. Within 1.5 eV of the Fermi level it is lowest (0.19) at +1.40 eV.", "The remaining notes are on the crystal's structure and ground state.", "Learned potentials relaxed some other structures of this formula and put them higher, and DFT didn't calculate them, so one may still be lower."]}, "run_times": {"this_property": ["Our DFT code, r²SCAN single point with density of states (10 atoms, 256 k-points, 1,575-point k-mesh for the density of states): 17 s on 16 vCPUs (AMD EPYC)."]}}